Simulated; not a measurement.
{"material": "Fd-3m ZrW₂(110) on Pm-3m TiRe(110)", "family": "joints between two conductors", "design": {"substrate": "TiRe", "film": "ZrW2", "fit": 1}, "method": "One abrupt interface between two stoichiometric slabs in vacuum, at 0 K, with the film strained to the substrate. Indices are on the axes of each space group's standard setting. Each crystal was relaxed beforehand in r²SCAN+rVV10 in VASP. The learned potential PET-MAD ranked its faces and endings, and with D3 chose the arrangement, and but for magnetic metals and some other magnets set the film's thinning and inner displacements and each slab's far face, which DFT holds as they are. r²SCAN+rVV10 in our DFT code (PAW, 480 eV, dipole correction) relaxed up to 6 Å on each side of the interface, and the same atoms of each slab alone, for up to three pairs of endings. The values are those of the pair with the highest work of separation less the cost of its two cuts, which is the potential's less what the bare slabs gain in DFT.", "check_against_measurements": {"summary": "The works were compared with published values for 30 pairs. The 6 pairs of solid elements, whose values rest on estimated surface energies, were 0.27 J/m² off (root mean square), but the 24 of a metal on a carbide, nitride or boride, mostly measured as liquid drops and then raised by 28% (the median by which the solid metals' calculated surface energies exceed their liquids' measured surface tensions), were 1.3 J/m² too high on average, and their differences hardly beat predicting none (1.15 against 1.26 J/m²). The work functions of 41 faces, nearly all of elements, were 0.31 eV off, and 0.11 eV too low on average. Works between other compounds, and the distance, are unchecked. About a fifth of the library was added after this comparison: most of its magnets, ordered alloys and semimetals, every crystal of over 24 atoms, and those with Pr, Nd or a noble gas.", "properties": {"work of separation": {"bar": "missed, with an error in a change of 1.18 J/m², against a bar of 0.45 and 1.44 for predicting no change", "least_change_taken_as_resolved": "1.45 J/m²"}, "contact potential": {"bar": "missed, with an error in a change of 0.41 eV, against a bar of 0.30 and 0.82 for predicting no change", "least_change_taken_as_resolved": "0.45 eV"}}}, "warnings": ["Nothing tests how far the two crystals would react in time, or whether this interface could be grown. Other faces, endings or oxygen contents can give very different values."], "substrate": {"formula": "TiRe", "space_group": "Pm-3m", "lattice_lengths_A": [3.097, 3.097, 3.097], "face": "(110)", "cells_in_the_ending": 1, "outer_planes_before_relaxing": "TiRe, TiRe at 2.2 Å", "on_the_relaxed_bare_face": "each element's outermost atom lies at a depth of 0.0 Å for Re and 0.0 Å for Ti", "bare_work_function_eV": 4.78}, "film": {"formula": "ZrW2", "space_group": "Fd-3m", "lattice_lengths_A": [7.607, 7.607, 7.607], "face": "(110)", "cells_in_the_ending": 1, "outer_planes_before_relaxing": "Zr₂W₂, W₂ at 1.3 Å, Zr₂W₂ at 2.7 Å", "on_the_relaxed_bare_face": "each element's outermost atom lies at a depth of 0.0 Å for W and 0.0 Å for Zr", "note": "The lattice lengths are the unstrained crystal's, and the bare levels the strained film's.", "bare_work_function_eV": 4.09}, "fit": "1 cell of ZrW₂(110) on 3 of TiRe(110), with [1-10] along [1-11], in 40.7 Å² and 66 atoms; the film is strained by −0.3% and −0.3% in the plane and +0.2% along its normal", "values": {"work_of_separation_J_per_m2": 5.17, "shortest_distance_across_A": 2.6, "contact_potential_eV": -0.68}, "standard_errors": {"work_of_separation_J_per_m2": 0.01, "contact_potential_eV": 0.18, "shortest_distance_across_A": 0.11}, "definitions": {"work_of_separation_J_per_m2": "The energy to part the interface into two relaxed slabs, with the film still strained.", "shortest_distance_across_A": "The shortest distance between an atom of the substrate and one of the film.", "contact_potential_eV": "The film's work function less the substrate's, on the bare faces that join.", "standard_errors": "Rough allowances for tied endings, a field in a slab, charge in r²SCAN's bands or a semimetal's gap on the k-mesh. They aren't statistical, and leave out the method's own error."}, "search": ["the learned potential PET-MAD, with D3's dispersion, relaxed 30 placings of 3 pairs of endings, and has a work of separation of 5.84 J/m² for this one", "TiRe ends, before relaxing and in one cell of its face, in TiRe, TiRe at 2.2 Å", "ZrW₂ ends, before relaxing and in one cell of its face, in Zr₂W₂, W₂ at 1.3 Å, Zr₂W₂ at 2.7 Å"], "other_endings": ["in the same DFT with ZrW₂ ending in W₂, Zr₂W₂ at 1.3 Å, W₂ at 2.7 Å, which ranks 0.01 J/m² behind: contact potential −1.04 eV and work of separation 5.19 J/m², with a bare work function of 3.73 eV for ZrW₂ and W–Re nearest across (its joined cell's furthest atom, of W, moved 0.63 Å)", "in the same DFT with ZrW₂ ending in W, Zr₂W₂ at 1.3 Å, W₂ at 2.7 Å (the cut goes through a plane of W₂, and leaves it partly filled, with W), which ranks 0.17 J/m² behind: contact potential −0.63 eV and work of separation 5.02 J/m², with a bare work function of 4.15 eV for ZrW₂ and W–Re nearest across (its joined cell's furthest atom, of W, moved 0.51 Å)", "another pair of endings ties with the first, in this ranking or in the potential's alone, so its values could have come first"], "bonding": "shortest distance across 2.60 Å (W–Re, the film's atom first); contacts within 1.17 times their covalent radii and 0.7 Å of both atoms' shortest: W–Re 9.8 per nm² at 2.60–3.08 Å, W–Ti 9.8 per nm² at 2.73–3.03 Å, Zr–Re 9.8 per nm² at 2.76–2.80 Å, Zr–Ti 9.8 per nm² at 2.99–3.42 Å", "structure": {"cell_A": [[3.097, 4.38, 0.0], [-6.194, 4.38, 0.0], [0.0, 0.0, 38.4]], "symbols": "Ti Re Ti Re Ti Re Ti Re Ti Re Ti Re Ti Re Ti Re Ti Re Ti Re Ti Re Ti Re Ti Re Ti Re Ti Re Ti Re Ti Re Ti Re W W Zr Zr W W W W Zr Zr W W W W Zr Zr W W W W Zr Zr W W W W Zr Zr W W", "substrate_atoms": 36, "positions_from_the_learned_potential_A": [[-3.1, 6.57, 6.73], [-1.55, 4.37, 6.81], [-3.09, 4.38, 8.93], [-1.55, 6.57, 8.86], [-3.1, 6.57, 11.07], [-1.55, 4.38, 11.08], [-3.1, 4.38, 13.25], [-1.55, 6.57, 13.25], [-3.1, 6.6, 15.42], [-1.53, 4.36, 15.43], [-3.09, 4.38, 17.42], [-1.54, 6.57, 17.58], [0.0, 2.19, 6.73], [-4.64, 4.37, 6.81], [-3.09, 8.76, 8.93], [-4.64, 6.57, 8.86], [-0.0, 2.19, 11.07], [-4.64, 4.38, 11.08], [-0.01, 0.01, 13.27], [-4.65, 6.57, 13.26], [0.0, 2.19, 15.46], [-4.66, 4.4, 15.43], [-6.08, 4.37, 17.71], [1.56, 2.27, 17.64], [0.0, 6.57, 6.73], [1.55, 4.37, 6.81], [0.0, 4.38, 8.93], [-1.55, 2.19, 8.86], [-0.0, 6.57, 11.07], [1.55, 4.38, 11.08], [0.01, 4.37, 13.27], [-1.54, 2.19, 13.26], [0.01, 6.55, 15.42], [1.55, 4.38, 15.49], [-0.1, 4.4, 17.71], [-1.54, 2.11, 17.64], [-5.33, 4.33, 31.67], [-0.86, 4.46, 31.67], [-3.09, 2.75, 30.49], [-3.1, 6.04, 30.49], [1.54, 4.39, 30.62], [0.01, 2.19, 30.61], [-0.78, 4.4, 29.2], [-5.41, 4.39, 29.2], [1.55, 2.75, 27.89], [-1.55, 1.65, 27.88], [-3.1, 4.39, 27.84], [-1.55, 6.58, 27.84], [-5.42, 4.39, 26.5], [-0.77, 4.39, 26.5], [-3.1, 2.75, 25.16], [-3.1, 6.04, 25.16], [1.55, 4.39, 25.15], [-0.0, 2.2, 25.15], [-0.77, 4.39, 23.81], [-5.42, 4.39, 23.81], [1.54, 2.75, 22.47], [-1.53, 1.65, 22.47], [-3.1, 4.39, 22.45], [-1.55, 6.58, 22.46], [-5.41, 4.37, 21.09], [-0.78, 4.41, 21.09], [-3.08, 2.67, 19.88], [-3.11, 6.11, 19.88], [1.55, 4.39, 19.88], [0.01, 2.2, 19.78]], "relaxed_positions_A": [[-3.1, 6.57, 6.73], [-1.55, 4.37, 6.81], [-3.09, 4.38, 8.93], [-1.55, 6.57, 8.86], [-3.1, 6.57, 11.07], [-1.55, 4.38, 11.08], [-3.1, 4.38, 13.26], [-1.55, 6.57, 13.26], [-3.1, 6.6, 15.44], [-1.54, 4.36, 15.45], [-3.09, 4.38, 17.44], [-1.55, 6.57, 17.64], [0.0, 2.19, 6.73], [-4.64, 4.37, 6.81], [-3.09, 8.76, 8.93], [-4.64, 6.57, 8.86], [-0.0, 2.19, 11.07], [-4.64, 4.38, 11.08], [-0.0, 0.01, 13.27], [-4.65, 6.58, 13.27], [0.0, 2.19, 15.47], [-4.65, 4.4, 15.45], [-6.09, 4.34, 17.73], [1.54, 2.26, 17.67], [0.0, 6.57, 6.73], [1.55, 4.37, 6.81], [0.0, 4.38, 8.93], [-1.55, 2.19, 8.86], [-0.0, 6.57, 11.07], [1.55, 4.38, 11.08], [0.0, 4.37, 13.27], [-1.54, 2.18, 13.27], [0.0, 6.55, 15.44], [1.55, 4.38, 15.5], [-0.1, 4.43, 17.73], [-1.54, 2.13, 17.67], [-5.32, 4.32, 31.71], [-0.86, 4.45, 31.71], [-3.08, 2.74, 30.53], [-3.1, 6.03, 30.53], [1.55, 4.38, 30.66], [0.01, 2.19, 30.65], [-0.78, 4.39, 29.24], [-5.41, 4.38, 29.24], [1.55, 2.74, 27.92], [-1.54, 1.65, 27.92], [-3.09, 4.39, 27.88], [-1.54, 6.57, 27.88], [-5.42, 4.39, 26.54], [-0.77, 4.38, 26.54], [-3.09, 2.74, 25.19], [-3.09, 6.03, 25.2], [1.55, 4.39, 25.19], [0.0, 2.2, 25.19], [-0.77, 4.38, 23.84], [-5.42, 4.39, 23.84], [1.54, 2.75, 22.51], [-1.54, 1.64, 22.51], [-3.09, 4.39, 22.48], [-1.55, 6.58, 22.5], [-5.41, 4.37, 21.11], [-0.78, 4.4, 21.11], [-3.07, 2.68, 19.91], [-3.12, 6.09, 19.91], [1.55, 4.38, 19.9], [0.0, 2.19, 19.76]], "largest_force_eV_per_A": 0.016}, "run_times": ["structure search with the learned potential PET-MAD and D3 (66 atoms): 155 s on 16 vCPUs (Intel Xeon).", "r²SCAN+rVV10 relaxation of a slab in our DFT code, 7 runs (30 to 66 atoms): 29 to 169 s each on 16 vCPUs (AMD EPYC, Intel Xeon).", "r²SCAN+rVV10 single point of a slab in our DFT code, 7 runs (30 to 66 atoms): 19 to 163 s each on 16 vCPUs (AMD EPYC)."]}